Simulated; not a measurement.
{"material": "amorphous C₇₈H₂₂ at 1.914 g/cm³", "family": "covalent amorphous films", "design": {"base": "C", "second": "H", "second_percent": 22, "third": null, "third_percent": 0, "fourth": null, "fourth_percent": 0, "packing": 64}, "nominal_atomic_percent": {"C": 78.0, "H": 22.0}, "method": "One cell of this glass, which learned potentials quenched from the melt and DFT then relaxed. One cell's values scatter about the glass's. Springs hindered gas molecules from forming while it was hot, and where there is Si they also hinder any O from bonding to C or H. The density is an input. So fast a quench leaves far more dangling bonds than a real film has, and the composition may really crystallise or unmix. VASP then calculated the cells in r²SCAN+rVV10 at one k-point, without spin. A cell counts as relaxed if no force is over 0.15 eV/Å. A learned potential proposes how the ions follow a strain or a field, and directions in which it slides are pinned. That can leave one cell's modulus a fifth too high. The moduli are Voigt's averages, an upper bound. Neighbours are counted within 0.4 Å of the sum of their covalent radii but not across four-membered rings, and their means are over the atoms other than hydrogen. The mean bond length averages each kind of bond's median, and leaves out bonds to hydrogen. The formation energy is from the elements' crystals and molecules, whose runs had their own cutoff and k-meshes, with no correction. The electrons' responses are plain r²SCAN's. The spectrum is of independent electrons on a finer mesh, with the empty bands raised by HSE06's shift. The index is at 633 nm, from ε∞ in a finite field, with that spectrum's dispersion. A defect's absorption can pull a cell's index below √ε∞.", "check_against_measurements": {"summary": "Against measurements on deposited films, at their measured densities, this method's mean error, and its root-mean-square error in a change, were: Young's modulus 15% high and 31% (9 cases, and 4 with no value); index 31% high and 76% (10 cases, and 7 with no value); dielectric constant κ 4% low and 23% (13 cases, and 1 with no value). Over amorphous materials of all sorts, they were 1% high and 2% for 50 bond lengths, and 1% high and 13% for 53 coordination numbers. The index did no better than predicting no change. No formation energy or thermal conductivity was compared.", "properties": {"Young's modulus": {"bar": "missed, with an error in a change of 31%, against a bar of 22% and 143% for predicting no change", "least_change_taken_as_resolved": "37%"}, "dielectric constant κ": {"bar": "missed, with an error in a change of 23%, against a bar of 15% and 40% for predicting no change", "least_change_taken_as_resolved": "27%"}, "mean bond length": {"bar": "missed, with an error in a change of 2.7% among films, against a bar of 2% and 22% for predicting no change", "least_change_taken_as_resolved": "4%"}, "mean coordination number": {"bar": "missed, with an error in a change of 13% (15% among films), against a bar of 10% and 69% for predicting no change", "least_change_taken_as_resolved": "17%"}}, "failed": {"refractive index": "an error in a change of 76%, against a bar of 3.5% and 18% for predicting no change"}}, "atoms_in_the_cell": {"C": 92, "H": 26}, "density_g_per_cm3": 1.914, "youngs_modulus_gpa": 146.073, "mean_coordination": 3.043, "mean_bond_length_angstrom": 1.424, "formation_energy_ev_per_atom": 0.375, "pressure_gpa": 4.912, "bulk_modulus_gpa": 109.849, "shear_modulus_gpa": 57.133, "hse06_gap_between_levels_at_gamma_ev": 0.607, "failures": ["It gave no response to a field. Its gap in r²SCAN is under 0.25 eV, which is too narrow for a finite field."], "structure_from_the_learned_potential": {"cubic_cell_side_angstrom": 9.938, "positions_angstrom": {"C": [[7.517, 4.858, 1.15], [4.605, 0.737, 2.545], [0.869, 7.772, 0.697], [1.028, 3.064, 4.433], [7.495, 4.257, 2.399], [8.627, 6.578, 4.006], [4.026, 8.337, 8.597], [6.276, 7.108, 1.276], [2.67, 6.994, 3.993], [4.259, 4.848, 9.883], [8.659, 4.605, 0.407], [1.825, 0.161, 7.513], [7.515, 3.021, 4.839], [6.019, 9.542, 0.8], [7.029, 8.159, 9.082], [3.473, 7.467, 5.191], [6.266, 4.142, 3.078], [0.522, 8.784, 1.682], [3.127, 3.983, 9.696], [5.757, 3.892, 6.724], [0.866, 4.111, 6.613], [8.675, 5.435, 6.724], [2.625, 3.715, 8.306], [1.238, 3.601, 3.116], [9.33, 7.173, 3.026], [1.939, 9.726, 9.012], [0.425, 9.713, 7.103], [6.61, 3.012, 8.763], [4.201, 9.118, 7.472], [0.978, 4.099, 0.371], [1.593, 6.126, 4.492], [4.016, 3.877, 4.751], [7.658, 2.057, 5.846], [5.921, 7.352, 2.561], [6.348, 5.658, 0.739], [5.501, 9.735, 2.04], [6.391, 3.748, 4.409], [6.19, 8.047, 6.213], [0.222, 8.392, 6.811], [8.186, 4.534, 7.769], [2.518, 8.203, 6.059], [2.286, 7.677, 0.318], [4.79, 3.321, 7.515], [1.233, 7.622, 6.248], [8.056, 9.051, 8.613], [5.305, 2.701, 8.693], [3.778, 3.999, 3.184], [3.058, 3.679, 5.793], [1.291, 3.972, 7.942], [0.454, 4.2, 8.992], [6.527, 9.109, 4.085], [6.665, 7.007, 6.994], [4.865, 7.149, 8.772], [3.708, 1.193, 3.222], [8.643, 2.98, 4.1], [6.982, 3.874, 7.662], [7.832, 7.083, 5.034], [9.521, 9.566, 3.794], [3.466, 3.525, 7.184], [0.036, 5.302, 6.276], [1.256, 0.507, 9.928], [1.665, 3.567, 5.578], [9.908, 7.109, 9.924], [5.083, 4.893, 1.087], [6.531, 8.273, 0.479], [9.157, 0.57, 6.923], [6.924, 8.142, 5.041], [8.994, 1.58, 5.959], [5.364, 3.968, 5.32], [0.019, 0.923, 3.552], [2.501, 3.898, 2.439], [0.93, 6.342, 5.644], [9.005, 4.454, 8.977], [0.865, 0.154, 1.358], [2.869, 9.295, 6.831], [5.911, 8.712, 2.97], [0.003, 3.946, 2.452], [6.531, 1.359, 6.244], [5.428, 9.233, 6.655], [9.724, 8.53, 2.852], [6.619, 0.229, 6.963], [7.733, 6.406, 6.288], [2.751, 8.519, 9.318], [2.277, 3.914, 0.895], [9.738, 2.103, 4.591], [9.838, 4.317, 1.159], [4.99, 4.337, 2.419], [7.925, 9.879, 7.524], [0.588, 1.144, 2.286], [6.292, 7.275, 8.357], [8.685, 3.734, 2.983], [4.159, 5.979, 8.992]], "H": [[3.141, 6.043, 8.62], [6.595, 0.23, 4.293], [5.962, 0.343, 0.012], [8.861, 7.169, 0.227], [8.763, 5.514, 4.079], [2.877, 6.868, 0.724], [0.877, 2.109, 1.948], [2.892, 1.605, 3.76], [9.79, 6.5, 2.322], [5.805, 6.572, 3.297], [0.828, 1.442, 9.573], [8.957, 9.15, 9.2], [4.719, 2.097, 9.365], [9.159, 8.003, 6.742], [2.01, 1.234, 7.39], [7.312, 2.685, 9.508], [0.268, 6.531, 9.066], [5.593, 1.62, 5.774], [1.289, 5.312, 3.879], [4.274, 8.112, 4.857], [2.267, 7.873, 3.473], [9.045, 9.319, 4.724], [3.914, 6.605, 5.703], [5.045, 9.688, 5.741], [6.409, 5.712, 9.594], [3.287, 6.462, 3.271]]}}, "structure_relaxed_by_dft": {"cubic_cell_side_angstrom": 9.938, "positions_angstrom": {"C": [[7.53, 4.86, 1.156], [4.656, 0.731, 2.548], [0.902, 7.782, 0.733], [1.053, 3.036, 4.443], [7.505, 4.253, 2.394], [8.643, 6.548, 4.022], [4.012, 8.368, 8.62], [6.304, 7.098, 1.228], [2.663, 7.02, 3.959], [4.26, 4.828, 9.88], [8.674, 4.627, 0.417], [1.784, 0.164, 7.517], [7.515, 3.027, 4.832], [6.071, 9.561, 0.779], [7.029, 8.152, 9.058], [3.465, 7.49, 5.16], [6.279, 4.163, 3.085], [0.518, 8.784, 1.717], [3.142, 3.921, 9.681], [5.779, 3.878, 6.727], [0.873, 4.092, 6.618], [8.683, 5.437, 6.739], [2.629, 3.687, 8.315], [1.274, 3.575, 3.102], [9.353, 7.148, 3.049], [1.896, 9.718, 9.015], [0.382, 9.687, 7.122], [6.648, 2.967, 8.751], [4.179, 9.13, 7.485], [0.999, 4.169, 0.376], [1.558, 6.165, 4.438], [4.047, 3.867, 4.746], [7.649, 2.06, 5.842], [6.053, 7.352, 2.539], [6.354, 5.647, 0.713], [5.569, 9.743, 2.031], [6.407, 3.782, 4.414], [6.168, 8.019, 6.231], [0.211, 8.344, 6.855], [8.194, 4.53, 7.774], [2.508, 8.228, 6.04], [2.326, 7.736, 0.399], [4.805, 3.347, 7.536], [1.221, 7.616, 6.239], [8.047, 9.055, 8.593], [5.329, 2.697, 8.71], [3.819, 3.984, 3.182], [3.088, 3.675, 5.79], [1.287, 3.934, 7.949], [0.47, 4.244, 8.996], [6.45, 9.077, 4.141], [6.614, 6.966, 6.993], [4.842, 7.151, 8.784], [3.713, 1.176, 3.17], [8.634, 2.967, 4.092], [7.014, 3.839, 7.648], [7.839, 7.064, 5.046], [9.496, 9.559, 3.811], [3.481, 3.553, 7.18], [0.038, 5.275, 6.26], [1.202, 0.507, 9.929], [1.685, 3.563, 5.576], [0.024, 7.156, 9.896], [5.093, 4.88, 1.073], [6.54, 8.271, 0.447], [9.131, 0.562, 6.914], [6.924, 8.126, 5.058], [8.989, 1.591, 5.957], [5.381, 3.98, 5.326], [9.915, 0.924, 3.558], [2.515, 3.875, 2.423], [0.932, 6.332, 5.63], [9.016, 4.488, 8.988], [0.819, 0.162, 1.359], [2.845, 9.307, 6.831], [5.968, 8.702, 2.943], [0.021, 3.94, 2.454], [6.509, 1.357, 6.228], [5.404, 9.214, 6.647], [9.713, 8.522, 2.877], [6.583, 0.226, 6.948], [7.737, 6.401, 6.304], [2.74, 8.547, 9.337], [2.287, 3.943, 0.894], [9.727, 2.103, 4.599], [9.859, 4.364, 1.174], [4.998, 4.346, 2.432], [7.893, 9.886, 7.51], [0.49, 1.163, 2.268], [6.257, 7.266, 8.36], [8.696, 3.72, 2.975], [4.126, 5.988, 9.029]], "H": [[3.076, 6.08, 8.754], [6.369, 0.183, 4.427], [6.018, 0.367, 9.93], [8.907, 7.198, 0.18], [8.777, 5.479, 4.104], [2.979, 7.027, 0.896], [0.664, 2.136, 1.874], [2.844, 1.549, 3.665], [9.826, 6.482, 2.341], [6.016, 6.583, 3.3], [0.766, 1.443, 9.568], [8.97, 9.133, 9.159], [4.747, 2.081, 9.382], [9.162, 7.927, 6.836], [1.956, 1.243, 7.394], [7.364, 2.618, 9.482], [0.34, 6.597, 9.027], [5.569, 1.636, 5.767], [1.244, 5.379, 3.789], [4.266, 8.133, 4.816], [2.279, 7.899, 3.414], [9.013, 9.318, 4.744], [3.911, 6.624, 5.672], [5.01, 9.656, 5.731], [6.434, 5.666, 9.57], [3.29, 6.465, 3.254]]}}, "run_times": ["melt and quenches on learned NEPs in LAMMPS, and an anneal on PET-MAD-S 1.6, 6 runs (118 to 119 atoms): 3,432 to 3,955 s each on 4 vCPUs (Intel Xeon).", "r²SCAN+rVV10 relaxation in VASP, 5 runs (118 to 119 atoms): 283 to 479 s each on 16 vCPUs (AMD EPYC, Intel Xeon).", "a step, with no result, 3 runs: 43 to 62 s each on 16 vCPUs (AMD EPYC, Intel Xeon).", "r²SCAN+rVV10 elastic constants in VASP, 5 runs (118 to 119 atoms): 611 to 867 s each on 16 vCPUs (AMD EPYC, Intel Xeon).", "HSE06 levels in VASP, 3 runs (118 atoms): 83 to 156 s each on 16 vCPUs (AMD EPYC, Intel Xeon).", "r²SCAN optical spectrum in VASP, 3 runs (118 atoms): 323 to 440 s each on 16 vCPUs (AMD EPYC, Intel Xeon)."]}